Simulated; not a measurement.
{"formula": "MgCN2", "space_group": "I-42d", "property": "band gap under pressure", "method": {"name": "r²SCAN, from cells of slightly less and more volume with the shape and atoms relaxed, at 0 K", "program": "dft", "known_error": "In our tests of r²SCAN on nine mostly stiff crystals without moments, the gap's dE/d ln V was on average 1.0 eV from the measured one and its dE/dP 7 meV per GPa, though a soft crystal's error per GPa can be many times that."}, "notes": ["The remaining notes are on the crystal's structure and ground state.", "The gap in r²SCAN is typically 20 to 30% too narrow, by our tests."], "structure": {"cell": {"a": 8.897, "c": 5.576}, "sites": [["Mg", "8d", 0.0502, 0.25, 0.125], ["C", "8d", 0.5662, 0.25, 0.125], ["N", "16e", 0.0687, 0.6939, 0.4248]], "relaxed_in": "r²SCAN", "starting_structure": "a guess, made by putting other elements into another crystal's structure, and relaxing or resizing it with learned potentials"}, "values": {"gap_slope_with_pressure_meV_per_GPa": 79.6, "gap_slope_with_log_volume_eV": -3.15, "least_direct_gap_slope_with_log_volume_eV": -2.83, "hydrostatic_bulk_modulus_GPa": 39.6}, "ground_state": {"method": "r²SCAN", "program": "dft", "energy_above_hull_meV_per_atom": 94, "band_gap_eV": 4.61, "magnetic_order": "none"}, "notes_on_the_results": {"notes": ["With 2% less and more volume (steps of 0.02 in ln V), and the shape and atoms relaxed, the pressure changes by +0.78 and −0.81 GPa, which is a bulk modulus of 39.6 GPa. Each 1% of volume changes a by 0.65% and c by −0.30%.", "The r²SCAN gap changes by +63 meV when squeezed and by −63 meV when stretched, so dE/d ln V is −3.15 eV and dE/dP is 79.6 meV per GPa.", "The least direct gap changes by +53 meV when squeezed and by −61 meV when stretched, so its dE/d ln V is −2.83 eV and its dE/dP is 71.4 meV per GPa.", "The remaining notes are on the crystal's structure and ground state.", "The crystal lies 94 meV per atom above another structure of this formula, one from the Materials Project in space group R-3m."]}, "run_times": {"this_property": ["r²SCAN relaxation in a fixed cell, 7 runs (16 atoms, 180 k-points): from 5 s (3 steps) to 14 s (5 steps) on 16 vCPUs, summing to 72 s.", "r²SCAN single point with band energies, 3 runs (16 atoms, 45 k-points, bands at 27 k-points): 12 to 18 s each on 4 vCPUs (AMD EPYC), summing to 44 s.", "Together these used 22 vCPU-minutes."]}}